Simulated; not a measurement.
{"formula": "CsNaPb2Cl6", "space_group": "R3", "property": "spin–orbit splittings at the band edges", "method": {"name": "r²SCAN with spin–orbit coupling", "program": "dft", "known_error": "In our tests on 11 semiconductors with no atom heavier than tellurium, r²SCAN's split-off energies were typically 5% under the measured ones (in Carrier and Wei, arXiv:cond-mat/0403409), while its gaps are usually too narrow, and its spin splittings have had only one test against measurement (Sakano et al., arXiv:1205.3005)."}, "notes": ["The bands, and so the gap, were made self-consistent with spin–orbit coupling, with no atom moved.", "Coordinates of k are in the reciprocal axes of the conventional cell.", "The remaining notes are on the crystal's structure and ground state.", "Without spin–orbit coupling, the gap in r²SCAN+rVV10 of a halide of Tl or Pb is typically about 10% too narrow.", "With spin–orbit coupling a gap in r²SCAN+rVV10 is usually too narrow, so it needn't be nearer the real one than the gap without."], "caution": "Some of these results are doubtful; see the notes after them.", "values": {"r²SCAN_gap_without_the_coupling_eV": 3.43, "r²SCAN_gap_with_the_coupling_eV": 2.3, "valence_top_at": "Γ", "conduction_bottom_at": "near k = (0, 0, 0.38)", "valence_spin_splitting_meV": 0, "valence_spin_splitting_coefficient_α_eV_Å": 0.15, "conduction_spin_splitting_meV": 380, "conduction_spin_splitting_coefficient_α_eV_Å": 1.7}, "structure": {"cell": {"a": 7.516, "c": 19.643}, "sites": [["Cs", "3a", 0, 0, 0], ["Na", "3a", 0, 0, 0.4619], ["Pb", "3a", 0, 0, 0.2597], ["Pb", "3a", 0, 0, 0.7744], ["Cl", "9b", 0.0109, 0.348, 0.5238], ["Cl", "9b", 0.0197, 0.5686, 0.0269]], "relaxed_in": "r²SCAN+rVV10", "starting_structure": "a calculated one from the Alexandria database"}, "ground_state": {"method": "r²SCAN+rVV10", "program": "dft", "energy_above_hull_meV_per_atom": 69, "magnetic_order": "none"}, "notes_on_the_results": {"notes": ["r²SCAN's gap with the coupling, 2.30 eV, is well under HSE06's, 3.83, which can make the spin splittings many times too large.", "Without the coupling, neither edge is a threefold level that lies clear of the other bands, so no split-off energy is given.", "Spins at the valence edge: the band's two branches lie within 1 meV of each other. Near Γ they part by 2αk, with a linear coefficient α of 0.15 eV Å across [0 0 1] and next to nothing along it. The spins mix Rashba's pattern with a radial one. Their component along any one axis makes up at most 49% of their squared length, with each direction of k weighted by its splitting squared. Rashba's pattern makes up 72% of the spins' squared length, with the same weights.", "Spins at the conduction edge: the band's two branches lie 382 meV apart. The edge lies 0.120 Å⁻¹ from Γ, where time reversal makes them meet, and 99 meV lower than the band there. Near Γ they part by 2αk, with a linear coefficient α of 1.69 eV Å along [0 0 1] and 0.79 across it. The spins mix Rashba's pattern with a radial one. Their component along any one axis makes up at most 68% of their squared length, with each direction of k weighted by its splitting squared. Rashba's pattern makes up 32% of the spins' squared length, with the same weights."]}, "run_times": {"this_property": ["r²SCAN single point, 2 runs (10 atoms): 9 s (3×3×3 k-mesh) and 21 s (5×5×5 k-mesh) on 4 vCPUs (Intel Xeon).", "r²SCAN single point with band energies, 2 runs (10 atoms, 3×3×3 k-mesh): 19 s (bands at 18 k-points) and 31 s (bands at 51 k-points) on 4 vCPUs (Intel Xeon).", "r²SCAN+SOC single point with band energies (10 atoms, 3×3×3 k-mesh, with a search for the band edges over many further k-points): 32 s on 16 vCPUs (Intel Xeon).", "Together these used 14 vCPU-minutes."]}}